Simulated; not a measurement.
{"formula": "MnInTeO6", "space_group": "Pc", "property": "magnetic ground state among collinear orders", "method": {"name": "r²SCAN+U (U = 1.7 eV on Mn)", "program": "dft", "known_error": "On oxides and halides with a U in our tests, it told rightly whether a magnet has a net moment or is an antiferromagnet in 158 of 184, missed measured ordered moments by 0.3 μB on average, and gave an order to 10 of 11 that really have none. Its competing phases and elements may have used one too. Put on one zero, their energies agreed within 0.13 meV per atom in nine of ten, but about one magnetic run in fifty ended in another state."}, "notes": ["The moments are spins alone, and a site's is that within a sphere whose radius is about 0.4 of its atom's shortest bond.", "A label such as O1 counts that element's sites, in the structure's order.", "The values with spin–orbit coupling rest on a further run, with no atom moved and the spins started along c. All the others leave it out.", "In our tests on oxides, the gap in r²SCAN with a U missed measured ones by 0.5 eV on average, and was about as often too wide as too narrow.", "With a U, an order of the d orbitals can distort a crystal far more than it really does."], "caution": "Some of these results are doubtful; see the notes after them.", "structure": {"cell": {"a": 4.721, "b": 4.724, "c": 10.329, "beta": 115.04}, "sites": [["Mn", "2a", 0, 0.2396, 0], ["In", "2a", 0.3366, 0.2671, 0.3326], ["Te", "2a", 0.6701, 0.2392, 0.666], ["O", "2a", 0.016, 0.4121, 0.8322], ["O", "2a", 0.3342, 0.0458, 0.5136], ["O", "2a", 0.3824, 0.4753, 0.1626], ["O", "2a", 0.6484, 0.0468, 0.8238], ["O", "2a", 0.7286, 0.4389, 0.5169], ["O", "2a", 0.9615, 0.0546, 0.1574]], "relaxed_in": "r²SCAN+U (U = 1.7 eV on Mn)", "starting_structure": "a calculated one from the Alexandria database"}, "values": {"magnetic_order": "antiferromagnetic", "kind_of_order_is_decided_in_this_method": false, "net_moment_μB_per_formula_unit": 0.0, "site_moments_μB": {"Mn": [3.37, -3.37], "O1": [0.03, -0.03]}, "with_spin_orbit": {"sizes_of_spin_moments_μB": {"Mn": 3.37}}, "without_it_on_the_same_k_points": {"sizes_of_spin_moments_μB": {"Mn": 3.37}}, "list_of_orders_from_another_structure_or_filling": [{"order": "spins opposed in half of the Mn–Mn pairs at 4.78 Å and half at 5.72 Å", "energy_meV_per_magnetic_atom": -12.9}, {"order": "spins opposed in all of the Mn–Mn pairs at 4.78 Å and half at 5.72 Å", "energy_meV_per_magnetic_atom": -6.4}, {"order": "parallel spins", "energy_meV_per_magnetic_atom": 0}, {"order": "spins opposed in none of the Mn–Mn pairs at 4.78 Å and half at 5.72 Å", "energy_meV_per_magnetic_atom": 0.6}, {"order": "the ground state's order (spins opposed in none of the Mn–Mn pairs at 4.78 Å and all at 5.72 Å)", "energy_meV_per_magnetic_atom": 1.3}]}, "ground_state": {"method": "r²SCAN+U", "program": "dft", "energy_above_hull_meV_per_atom": 36}, "notes_on_the_results": {"notes": ["By their coarse meshes of k-points, the list's energies can be several meV off.", "The runs in the list of orders had another structure, spin state or filling of the orbitals than the ground state, so their energies don't measure the coupling of its spins.", "With no atom moved, an order that alternates from cell to cell lies 1.7 meV per Mn lower than the order that the search found.", "The crystal's relaxation began in space group P4_2nm with 18 atoms in the primitive cell, and didn't keep that symmetry.", "The magnetic order is undecided, since the lowest states are too close to rank with confidence. One of them has a net moment of 4.0 μB per formula unit, and the values are for another. Spins are parallel out to 4.72 Å, and opposed in all of the Mn–Mn pairs at 5.64 Å and in all at 5.72 Å. The spins form alternating (001) layers, 4.7 Å apart.", "This is the lowest state found from seven collinear starts. The list's distances and energies, per Mn, are from rougher runs with fewer k-points, on the structure to which parallel spins first relaxed. With the two compared states relaxed and with the full k-points, this state lies within 0.1 meV per Mn of parallel spins. The order that is lowest in the list ends 4.2 meV per Mn above this one. The gap depends on the order: in r²SCAN+U and on the same k-points, another state, with a net moment of 4.0 μB per formula unit, has a gap that is 0.05 eV narrower.", "Parallel spins gain 72 meV per Mn by a distortion that changes the crystal's symmetry, to which an opposed order led, and the comparison allows for that.", "The electrons with a U may settle in several states, and this is the lowest that a search found in this cell. The orbitals with a U have less symmetry than the starting structure, and the atoms were free to follow."]}}